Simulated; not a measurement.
{"formula": "Mg4TeSe2S", "space_group": "P-4m2", "property": "point defect", "of": {"defect": "Ni on Mg's site", "site": ["Mg", "2g", 0, 0.5, 0.1467]}, "method": {"name": "r²SCAN+rVV10 supercell at one k-point, searched from several starting structures in PBEsol, corrected for its size, and set against HSE06's band edges", "program": "VASP 6.6.1, with our DFT code for the band edges and the permittivity, and pydefect 0.10.1 for the correction", "known_error": "Twenty-nine levels of Ti to Cu, nearly all in tetrahedral semiconductors, were 0.2 eV from measured ones on average, but both in gaps of over 3.5 eV were 0.8 too high; formation energies were 0.5 eV off for Schottky and Frenkel pairs, nearly all in halides, and a like calculation of neutral oxygen vacancies was 0.8 eV off."}, "notes": ["Charges from +2 to −2 were calculated, in a supercell of 48 atoms whose images lie 9.5 Å apart. There, at one mean-value k-point, away from Γ, VASP relaxed 24 defect structures with PBEsol, and then, with r²SCAN+rVV10, the best at each charge that the defect held. A relaxation stops, often at its first step in the second functional, once it is predicted to gain under 4 meV more in the first or 8 meV in the second, and that gain is counted. One that runs out of steps may have up to 50 meV left. The size correction (after Kumagai and Oba) uses a static permittivity of 6.8 to 6.9 by axis. Of two sites it is on the one that is lowest at a charge of 0, by 0.59 eV in PBEsol. Its other charges were started only there, and on another site its levels may differ.", "Where Ni has a partly filled d or f shell, its levels are less sure, since r²SCAN misplaces such a shell.", "The remaining notes are on the crystal's structure and ground state.", "The gap in r²SCAN+rVV10 is typically 20 to 30% too narrow, by our tests."], "caution": "Some of these results are doubtful; see the notes after them.", "values": {"host_band_gap_eV": 2.86, "stable_charges": [1, 0, -1], "transition_levels": [{"charges": "+1/0", "above_valence_band_eV": 0.21, "below_conduction_band_eV": 2.65}, {"charges": "0/-1", "above_valence_band_eV": 2.06, "below_conduction_band_eV": 0.81}], "formation_energy_with_fermi_level_at_valence_band_top_eV": {"+2": 1.12, "+1": 0.8, "0": 1.01, "-1": 3.07, "-2": 6.74}, "formation_energy_with_fermi_level_in_mid_gap_eV": 1.01, "growth_for_these_energies": {"favours_the_defect": "most", "chemical_potentials_from_elements_at_0_K_eV": {"Ni": -0.01, "Mg": -1.65}, "in_equilibrium_with": ["the phases into which the crystal would decompose, in its place", "solid MgTe from the Materials Project", "solid NiTe (structure by analogy)"]}, "unpaired_electrons": {"+1": 3, "0": 2, "-1": 1}, "capture_of_a_carrier": {"charge_before": -1, "captures": "hole", "zero_phonon_line_eV": 2.06, "relaxation_energy_eV": 0.25, "mean_phonon_energy_meV": 35, "huang_rhys_factor": 7.1, "classical_barrier_to_nonradiative_capture_eV": 3.34, "emission_peak_if_radiative_eV": 1.81, "emission_width_at_300_K_eV": 0.28}}, "structure": {"cell": {"a": 4.259, "c": 11.794}, "sites": [["Mg", "2g", 0, 0.5, 0.1467], ["Mg", "2g", 0, 0.5, 0.6077], ["Te", "1a", 0, 0, 0], ["Se", "2f", 0.5, 0.5, 0.2702], ["S", "1d", 0, 0, 0.5]], "relaxed_in": "r²SCAN+rVV10", "starting_structure": "a calculated one, made by putting other elements into a structure from the Materials Project or the Crystallography Open Database and relaxing it with the learned potential PET-OMat"}, "ground_state": {"method": "r²SCAN+rVV10", "program": "our DFT code", "energy_above_hull_meV_per_atom": 48, "magnetic_order": "none"}, "notes_on_the_results": {"notes": ["Aligned by the mean electrostatic potential, HSE06's valence-band top lies 0.30 eV below r²SCAN+rVV10's, and its conduction-band bottom 0.03 eV above r²SCAN+rVV10's, whose gap is 2.53 eV with the supercell's settings. These values leave out spin–orbit coupling, which narrows the ground state's gap by 0.05 eV. Unless it is said below, a deep level stays put while those edges move, so its depth changes by that edge's shift.", "At a charge of 0, with two unpaired electrons and 82% of the atoms' spin on one Ni, it has 2 Se at 2.45 Å and 2 Te at 2.60 Å, where Mg had 2 Se at 2.58 Å and 2 Te at 2.74 Å. At a charge of −1, with one unpaired electron and 92% of the atoms' spin on one Ni, it has 2 Se at 2.44 Å and 2 Te at 2.60 Å, where Mg had 2 Se at 2.58 Å and 2 Te at 2.74 Å. At a charge of +1, with three unpaired electrons and 62% of the atoms' spin on one Ni, it has 2 Se at 2.39 Å and 2 Te at 2.56 Å, where Mg had 2 Se at 2.58 Å and 2 Te at 2.74 Å.", "These energies put the crystal 48 meV per atom above its competing phases of other formulas, so it is taken as level with them, which narrows the chemical potentials' range or fixes them.", "At a charge of −1 the defect can capture a hole from the valence-band top, which frees 2.06 eV. The atoms then move, by 1.9 amu^½ Å in mass-weighted distance, and give 0.25 eV to phonons, so the emission peaks at 1.81 eV. Of that relaxation, 0.14 eV is the correction for the cell's size, mostly for the ions' polarisation beyond it. The motion and its forces are only those within the cell. By the forces that set off that motion, the phonons' mean energy is 35 meV, and so the Huang–Rhys factor is 7.1. That makes the band 0.22 eV wide at half its height in the cold, and 0.28 eV at 300 K. The two states' parabolas cross 3.3 eV up, which is the classical barrier to capture without light. Any error in HSE06's gap passes into these energies. Stiff modes rule the phonons' mean energy, so the Huang–Rhys factor is a lower bound. This isn't the light of a transition within Ni's own d or f shells, which wasn't calculated. In our tests in GaN, this method's emission peaks were 0.15 to 0.9 eV too low.", "At a charge of +2, where it isn't stable, the last carriers may be the band's own, which only so small a cell holds near the defect. The level (+1/0) lies inside r²SCAN's own valence band, and would leave the gap if it moved with that edge to HSE06's. An electron that might trap itself beside it wasn't sought. Only the nearest neighbours are listed, so longer bonds may be left out. HSE06 often makes so wide a gap too narrow, by a few tenths of an eV or, in the widest, by over 2 eV, so levels may lie further from one edge or both than is given, and one just inside the true gap may be missed. The edges' error also passes into the formation energies of charged states, and of those with a shallow or localised carrier."]}, "run_times": {"this_property": ["Our DFT code, r²SCAN single point, 2 runs (8 atoms): 8 s (50 k-points) and 14 s (196 k-points) on 4 vCPUs (AMD EPYC).", "Our DFT code, r²SCAN single point with band energies, 2 runs (8 atoms, 50 k-points): 8 s (bands at 11 k-points) and 14 s (bands at 41 k-points) on 4 vCPUs (AMD EPYC).", "Our DFT code, HSE06 single point with band energies (8 atoms, 50 k-points, bands at 3 k-points): 52 s on 16 vCPUs (AMD EPYC).", "Our DFT code, r²SCAN single point with band energies (8 atoms, 147 k-points, bands at 4 k-points): 11 s on 4 vCPUs (AMD EPYC).", "Our DFT code, r²SCAN DFPT Γ-point phonons, permittivity and Born charges with their ground state (8 atoms, 100 k-points, further k-points of its own for the field's response): 35 s on 16 vCPUs (AMD EPYC).", "pydefect, finite-size charge corrections, 24 runs: 2 to 3 s each on 4 vCPUs (AMD EPYC), summing to 55 s.", "Its runs, timed or not, include those on the perfect crystal, and any on an element, but not those behind its hull of competing phases."]}}